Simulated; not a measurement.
{"formula": "CuInSeS", "space_group": "R3m", "property": "plasma frequency and Fermi velocity", "method": {"name": "r²SCAN", "program": "The DFT code and BoltzTraP2 26.3.1", "known_error": "In our tests on 28 metals, its plasma frequencies missed the measured ones by 13% in the median and were mostly too high, most of all in the magnets Fe and FeSn, at 1.7 and 2.6 times the measured."}, "notes": ["BoltzTraP2 interpolated the bands from 1513 irreducible k-points. The sums over the Fermi surface are at 300 K, without spin–orbit coupling. The plasma frequency is Drude's, unscreened. All electrons are taken to have one mean free path λ, which isn't calculated. Correlations that make electrons heavier are left out.", "The remaining notes are on the crystal's structure and ground state.", "r²SCAN puts Cu's and Ag's filled d levels too high, so such a compound's gap is typically 0.6 to 1.1 eV too narrow, and can close."], "caution": "Some of these results are doubtful; see the notes after them.", "structure": {"cell": {"a": 4.036, "c": 19.575}, "sites": [["Cu", "3a", 0, 0, 0], ["In", "3a", 0, 0, 0.4916], ["Se", "3a", 0, 0, 0.3625], ["S", "3a", 0, 0, 0.881]], "relaxed_in": "r²SCAN", "starting_structure": "a calculated one from the Alexandria database"}, "values": {"plasma_frequency_eV": 1.16, "rms_fermi_velocity_1e5_m_per_s": 2.63, "resistivity_times_mean_free_path_1e-16_ohm_m2": 107, "lowest_plasma_frequency_eV": 0.92, "highest_plasma_frequency_eV": 1.26, "resistivity_times_mean_free_path_along_best_axis_1e-16_ohm_m2": 89.0, "resistivity_times_mean_free_path_along_worst_axis_1e-16_ohm_m2": 179}, "ground_state": {"method": "r²SCAN", "program": "dft", "energy_above_hull_meV_per_atom": 79, "magnetic_order": "none"}, "notes_on_the_results": {"notes": ["The plasma frequency is 1.26 eV in the ab plane and 0.92 along c, with a root mean square of 1.16. On their own k-mesh, these sums have 0.17 states per eV and atom at the Fermi level.", "The resistivity times λ is 89.0 × 10⁻¹⁶ Ω m² in the ab plane and 179 along c, with a harmonic mean of 107.", "In this method it has few carriers, whose number rests on a slight overlap of the bands, so these figures are only rough.", "The remaining notes are on the crystal's structure and ground state.", "Another structure of this formula, one from the Materials Project in space group I2_12_12_1, lies 74 meV per atom below the crystal."]}, "run_times": {"this_property": ["r²SCAN single point with band energies, 5 runs (4 atoms, 500 k-points): from 15 s (bands at 213 k-points) to 22 s (bands at 320 k-points) on 4 vCPUs (AMD EPYC), summing to 92 s.", "r²SCAN single point with band energies, 2 runs (4 atoms, 500 k-points): 12 s (bands at 663 k-points) and 21 s (bands at 1,513 k-points) on 16 vCPUs (AMD EPYC).", "BoltzTraP2, band interpolation and Boltzmann transport, 4 runs (4 atoms, 3 bands): from 3 s (98 irreducible k-points) to 11 s (1,513 irreducible k-points) on 4 vCPUs (Intel Xeon), summing to 21 s.", "Together these used 16 vCPU-minutes."]}}